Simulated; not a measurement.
{"series": "A metal's adatom takes a ligand from the terrace and desorbs (the metal and its face: W on W(110); the atoms of that element that it already has: 2; its other ligands, which are O atoms: 0; the atoms of that element on the cell's terrace: 4)", "what_changes": "the element that it takes", "about": "These values are gathered from the members' own records, and the series may have further members that aren't given here. A pair of members is compared in the methods that have both. The methods disagree on it if two put it in opposite orders, each by more than any stated margin, and it's otherwise too close to tell if one is within that margin. Signs are counted likewise. A percentage is null where the mean size is within the margin. Agreement between methods doesn't show that they're right.", "quantities": [{"quantity": "the barrier to the ligand's uptake, from the lowest earlier minimum, in eV", "methods_and_checks": ["Plane-wave PAW DFT on slabs in the DFT code, with no zero-point terms. A learned potential proposed the structures, r²SCAN+rVV10 converged them, and any other method is a single point on those. This sort of step hasn't been checked against measurements. In a related check of 14 measured bonds of H, O, Cl and I atoms to metals, r²SCAN+rVV10 overbound by a mean 12% (28% in the four with a halogen), where RPBE erred by 5%. RPBE has no dispersion term, so can put a state that dispersion binds, as it does a large adsorbed molecule, far too high. The methods' agreement is therefore also counted without it. Each member's path starts from just one arrangement. So a difference of several tenths of an eV, or as much as a barrier itself, may only reflect the side from which the ligand comes, or a missed path."], "members": [{"member": "O", "note": "Its own record lists a doubt. It counts from a form of the surface 0.60 eV below the prepared one. One of its adsorbed product's ligands still sits in a hollow of the terrace. The barrier counts from before a move of 2.6 Å to the path's start, whose own saddle wasn't located. Its path ends 0.18 eV above the lowest adsorbed product found. ", "r²SCAN+rVV10": 1.4, "rev-vdW-DF2": 1.33, "RPBE": 1.46}, {"member": "F", "note": "Its own record lists a doubt. It counts from a form of the surface 0.11 eV below the prepared one.", "r²SCAN+rVV10": 0.75, "rev-vdW-DF2": 0.76, "RPBE": 0.6}, {"member": "Cl", "note": "Its own record lists a doubt.", "r²SCAN+rVV10": 1.25, "rev-vdW-DF2": 1.13, "RPBE": 0.84}, {"member": "Br", "note": "Its own record lists a doubt.", "r²SCAN+rVV10": 1.19, "rev-vdW-DF2": 1.08, "RPBE": 0.96}, {"member": "I", "note": "Another ligand's bond also changes on the way, so the path isn't that of this uptake alone."}], "agreement": {"margin": 0.03, "all methods but RPBE": {"on_each_member's_sign": {"agree": 4, "disagree": 0}, "on_each_pair's_order": {"agree": 6, "disagree": 0}}, "all methods": {"on_each_member's_sign": {"agree": 4, "disagree": 0}, "on_each_pair's_order": {"agree": 5, "disagree": 1}}, "rev-vdW-DF2 against r²SCAN+rVV10": {"on_each_member's_sign": {"agree": 4, "disagree": 0}, "on_each_pair's_order": {"agree": 6, "disagree": 0}, "mean_difference": -0.0725, "mean_absolute_difference_as_percent_of_the_mean_size": 6.8, "mean_absolute_difference_in_changes_between_members_as_percent_of_their_mean_size": 21.4}, "RPBE against r²SCAN+rVV10": {"on_each_member's_sign": {"agree": 4, "disagree": 0}, "on_each_pair's_order": {"agree": 5, "disagree": 1}, "mean_difference": -0.182, "mean_absolute_difference_as_percent_of_the_mean_size": 18.5, "mean_absolute_difference_in_changes_between_members_as_percent_of_their_mean_size": 74.1}}}, {"quantity": "the reaction energy of the ligand's uptake, to the lowest adsorbed product found, in eV", "methods_and_checks": ["Plane-wave PAW DFT on slabs in the DFT code, with no zero-point terms. A learned potential proposed the structures, r²SCAN+rVV10 converged them, and any other method is a single point on those. This sort of step hasn't been checked against measurements. In a related check of 14 measured bonds of H, O, Cl and I atoms to metals, r²SCAN+rVV10 overbound by a mean 12% (28% in the four with a halogen), where RPBE erred by 5%. RPBE has no dispersion term, so can put a state that dispersion binds, as it does a large adsorbed molecule, far too high. The methods' agreement is therefore also counted without it."], "members": [{"member": "O", "note": "Its own record lists a doubt. It counts from a form of the surface 0.60 eV below the prepared one. One of its adsorbed product's ligands still sits in a hollow of the terrace.", "r²SCAN+rVV10": 1.06, "rev-vdW-DF2": 1.05, "RPBE": 1.26}, {"member": "F", "note": "Its own record lists a doubt. It counts from a form of the surface 0.11 eV below the prepared one.", "r²SCAN+rVV10": 0.09, "rev-vdW-DF2": 0.13, "RPBE": -0.08}, {"member": "Cl", "note": "Its own record lists a doubt.", "r²SCAN+rVV10": 0.93, "rev-vdW-DF2": 0.78, "RPBE": 0.45}, {"member": "Br", "note": "Its own record lists a doubt.", "r²SCAN+rVV10": 0.93, "rev-vdW-DF2": 0.84, "RPBE": 0.57}, {"member": "I", "note": "Its own record lists a doubt.", "r²SCAN+rVV10": 0.54, "rev-vdW-DF2": 0.56, "RPBE": 0.65}], "agreement": {"margin": 0.03, "all methods but RPBE": {"on_each_member's_sign": {"agree": 5, "disagree": 0}, "on_each_pair's_order": {"agree": 9, "disagree": 0, "too_close_to_tell": 1}}, "all methods": {"on_each_member's_sign": {"agree": 4, "disagree": 1}, "on_each_pair's_order": {"agree": 7, "disagree": 2, "too_close_to_tell": 1}}, "rev-vdW-DF2 against r²SCAN+rVV10": {"on_each_member's_sign": {"agree": 5, "disagree": 0}, "on_each_pair's_order": {"agree": 9, "disagree": 0, "too_close_to_tell": 1}, "mean_difference": -0.038, "mean_absolute_difference_as_percent_of_the_mean_size": 8.7, "mean_absolute_difference_in_changes_between_members_as_percent_of_their_mean_size": 21.0}, "RPBE against r²SCAN+rVV10": {"on_each_member's_sign": {"agree": 4, "disagree": 1}, "on_each_pair's_order": {"agree": 7, "disagree": 2, "too_close_to_tell": 1}, "mean_difference": -0.14, "mean_absolute_difference_as_percent_of_the_mean_size": 37.2, "mean_absolute_difference_in_changes_between_members_as_percent_of_their_mean_size": 78.5}}}, {"quantity": "the desorption energy of the lowest adsorbed product found, in eV", "methods_and_checks": ["Plane-wave PAW DFT on slabs in the DFT code, with no zero-point terms. A learned potential proposed the structures, r²SCAN+rVV10 converged them, and any other method is a single point on those. This sort of step hasn't been checked against measurements. In a related check of 14 measured bonds of H, O, Cl and I atoms to metals, r²SCAN+rVV10 overbound by a mean 12% (28% in the four with a halogen), where RPBE erred by 5%. RPBE has no dispersion term, so can put a state that dispersion binds, as it does a large adsorbed molecule, far too high. The methods' agreement is therefore also counted without it."], "members": [{"member": "O", "note": "Its own record lists a doubt. One of its adsorbed product's ligands still sits in a hollow of the terrace.", "r²SCAN+rVV10": 6.7, "rev-vdW-DF2": 6.02, "RPBE": 4.3}, {"member": "F", "note": "Its own record lists a doubt.", "r²SCAN+rVV10": 5.75, "rev-vdW-DF2": 5.48, "RPBE": 4.17}, {"member": "Cl", "note": "Its own record lists a doubt.", "r²SCAN+rVV10": 5.82, "rev-vdW-DF2": 5.81, "RPBE": 4.16}, {"member": "Br", "note": "Its own record lists a doubt.", "r²SCAN+rVV10": 6.0, "rev-vdW-DF2": 5.98, "RPBE": 4.19}, {"member": "I", "note": "Its own record lists a doubt.", "r²SCAN+rVV10": 6.9, "rev-vdW-DF2": 6.75, "RPBE": 4.26}], "agreement": {"margin": 0.03, "all methods but RPBE": {"on_each_member's_sign": {"agree": 5, "disagree": 0}, "on_each_pair's_order": {"agree": 10, "disagree": 0}}, "all methods": {"on_each_member's_sign": {"agree": 5, "disagree": 0}, "on_each_pair's_order": {"agree": 6, "disagree": 1, "too_close_to_tell": 3}}, "rev-vdW-DF2 against r²SCAN+rVV10": {"on_each_member's_sign": {"agree": 5, "disagree": 0}, "on_each_pair's_order": {"agree": 10, "disagree": 0}, "mean_difference": -0.226, "mean_absolute_difference_as_percent_of_the_mean_size": 3.6, "mean_absolute_difference_in_changes_between_members_as_percent_of_their_mean_size": 50.0}, "RPBE against r²SCAN+rVV10": {"on_each_member's_sign": {"agree": 5, "disagree": 0}, "on_each_pair's_order": {"agree": 6, "disagree": 1, "too_close_to_tell": 3}, "mean_difference": -2.02, "mean_absolute_difference_as_percent_of_the_mean_size": 32.4, "mean_absolute_difference_in_changes_between_members_as_percent_of_their_mean_size": 89.9}}}, {"quantity": "the reaction energy, to the product in the gas, in eV", "methods_and_checks": ["Plane-wave PAW DFT on slabs in the DFT code, with no zero-point terms. A learned potential proposed the structures, r²SCAN+rVV10 converged them, and any other method is a single point on those. This sort of step hasn't been checked against measurements. In a related check of 14 measured bonds of H, O, Cl and I atoms to metals, r²SCAN+rVV10 overbound by a mean 12% (28% in the four with a halogen), where RPBE erred by 5%. RPBE has no dispersion term, so can put a state that dispersion binds, as it does a large adsorbed molecule, far too high. The methods' agreement is therefore also counted without it."], "members": [{"member": "O", "note": "Its own record lists a doubt. It counts from a form of the surface 0.60 eV below the prepared one. One of its adsorbed product's ligands still sits in a hollow of the terrace.", "r²SCAN+rVV10": 7.76, "rev-vdW-DF2": 7.07, "RPBE": 5.56}, {"member": "F", "note": "Its own record lists a doubt. It counts from a form of the surface 0.11 eV below the prepared one.", "r²SCAN+rVV10": 5.84, "rev-vdW-DF2": 5.61, "RPBE": 4.09}, {"member": "Cl", "note": "Its own record lists a doubt.", "r²SCAN+rVV10": 6.75, "rev-vdW-DF2": 6.6, "RPBE": 4.61}, {"member": "Br", "note": "Its own record lists a doubt.", "r²SCAN+rVV10": 6.93, "rev-vdW-DF2": 6.83, "RPBE": 4.76}, {"member": "I", "note": "Its own record lists a doubt.", "r²SCAN+rVV10": 7.44, "rev-vdW-DF2": 7.3, "RPBE": 4.91}], "agreement": {"margin": 0.03, "all methods but RPBE": {"on_each_member's_sign": {"agree": 5, "disagree": 0}, "on_each_pair's_order": {"agree": 9, "disagree": 1}}, "all methods": {"on_each_member's_sign": {"agree": 5, "disagree": 0}, "on_each_pair's_order": {"agree": 9, "disagree": 1}}, "rev-vdW-DF2 against r²SCAN+rVV10": {"on_each_member's_sign": {"agree": 5, "disagree": 0}, "on_each_pair's_order": {"agree": 9, "disagree": 1}, "mean_difference": -0.262, "mean_absolute_difference_as_percent_of_the_mean_size": 3.8, "mean_absolute_difference_in_changes_between_members_as_percent_of_their_mean_size": 28.0}, "RPBE against r²SCAN+rVV10": {"on_each_member's_sign": {"agree": 5, "disagree": 0}, "on_each_pair's_order": {"agree": 10, "disagree": 0}, "mean_difference": -2.16, "mean_absolute_difference_as_percent_of_the_mean_size": 31.1, "mean_absolute_difference_in_changes_between_members_as_percent_of_their_mean_size": 35.8}}}]}